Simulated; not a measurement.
{"formula": "AgCrTiS4", "space_group": "P2/m", "property": "refractive index and optical absorption", "method": {"name": "r²SCAN by independent particles, moved to HSE06's gap, without excitons, local fields, phonons or spin–orbit coupling", "program": "dft", "known_error": "We have no test on magnets, and in our tests on 54 other crystals with direct gaps over 1.2 eV, it missed the refractive index measured below the gap by 3% on average."}, "notes": ["HSE06 can open a false gap in a magnetic chalcogenide, pnictide or intermetallic compound of V, Cr, Fe, Co or Ni that is really a metal, or make a real gap far too wide: in one of our tests three times the measured one.", "The onsets share the error of HSE06's gap. In our tests on 44 magnetic insulators of 3d metals, HSE06 missed the measured gap, mostly an edge of absorption, by 0.7 eV on average, and was usually too wide.", "The remaining notes are on the crystal's structure and ground state.", "r²SCAN can choose the wrong magnetic order, or give one to a crystal that really has none."], "caution": "Some of these results are doubtful; see the notes after them.", "structure": {"cell": {"a": 5.983, "b": 3.485, "c": 12.71, "beta": 90.47}, "sites": [["Ag", "1a", 0, 0, 0], ["Ag", "1h", 0.5, 0.5, 0.5], ["Cr", "2m", 0.013, 0, 0.7478], ["Ti", "2n", 0.4803, 0.5, 0.7528], ["S", "2m", 0.3282, 0, 0.3531], ["S", "2m", 0.3395, 0, 0.8642], ["S", "2n", 0.1575, 0.5, 0.1484], ["S", "2n", 0.1666, 0.5, 0.6387]], "relaxed_in": "r²SCAN", "starting_structure": "a calculated one from the Materials Project"}, "values": {"refractive_index_at_long_wavelengths": 3.46, "electronic_permittivity": 12.0, "refractive_index_at_589_nm": 3.57, "refractive_index_at_589_nm_by_polarisation": {"along b": 3.13, "at 18° from c": 3.27, "at 19° from a": 4.21}, "birefringence_at_long_wavelengths": 0.374, "birefringence_at_589_nm": 1.085, "abbe_number": null, "onset_of_direct_absorption_at_1_per_μm_eV": 1.01, "onset_above_band_gap_eV": 0.01, "onset_of_direct_absorption_at_10_per_μm_eV": 1.45, "direct_absorption_at_589_nm_per_μm": 32, "efficiency_of_an_ideal_solar_cell_0.5_μm_thick_by_direct_absorption_percent": 30.9}, "ground_state": {"method": "r²SCAN", "program": "dft", "energy_above_hull_meV_per_atom": 14, "magnetic_order": "antiferromagnetic"}, "notes_on_the_results": {"notes": ["Every transition is moved up by 0.51 eV, which makes the least direct gap 1.00 eV, as in HSE06. That is also its band gap.", "The transition across r²SCAN's least direct gap is weak: its Kane energy 2|p|²/m is 0.51 eV, as a mean over polarisations. The first transition at that point whose mean Kane energy is 1 eV or more lies 0.42 eV higher.", "Some polarisation reaches 1 per μm at 1.00 eV, and at 1.39 eV all of them do, a spread of 0.39 eV. The first polarisation lies at 39° from c and the last at 44° from a, 85° apart.", "Up to 8 eV, the mean ε₂, smoothed by 0.1 eV, has peaks of 10 at 2.1 eV and 10 at 4.3 eV.", "Light of 589 nm lies above the direct gap, so the index there is the real part of a complex one, which we haven't tested and which can change fast with the wavelength. The mean index doesn't rise from 656 nm to 486, where it is 3.72 and 3.06, so it has no Abbe number.", "Sunlight (AM1.5G) offers 48.4 mA/cm² above the band gap of 1.00 eV, of which a film 500 nm thick on a mirror, with no reflection at its front, absorbs 47.5. With only the radiative loss of a perfect absorber with that gap, a film's efficiency would be 30.9%. That is as uncertain as the absorption near the edge.", "The shift exceeds the gap that it corrects, so the strength of the absorption near the edge is uncertain. Where that absorption is strong, the index is uncertain too, even at long wavelengths. In a magnet one shift for all transitions is crude, and those within an ion's own shell, which colour many such crystals, are missing.", "The remaining notes are on the crystal's structure and ground state.", "Another structure of this formula, one from the Materials Project in space group I2_12_12_1, lies 10 meV per atom below the crystal.", "Without a U, the gap in r²SCAN of a compound with moments on an open d shell can be several times too narrow."]}, "run_times": {"this_property": ["HSE06 single point with band energies (28 atoms, 18 k-points, bands at 9 k-points, spin-polarised): 1.9 min on 16 vCPUs (AMD EPYC).", "PBEsol+U single point (28 atoms, 6 k-points, spin-polarised): 17 s on 4 vCPUs (AMD EPYC).", "HSE06 single point (28 atoms, 18 k-points, spin-polarised): 80 s on 16 vCPUs (AMD EPYC).", "r²SCAN single point with independent-particle optics (28 atoms, 84 k-points, 42-point k-mesh for the optics, 282 bands, k·p interpolation between the k-points, spin-polarised): 2.2 min on 16 vCPUs (AMD EPYC).", "r²SCAN single point with independent-particle optics (28 atoms, 84 k-points, 1 k-point for the optics, 74 empty bands, spin-polarised): 51 s on 16 vCPUs (AMD EPYC).", "Together these used 1.7 vCPU-hours."]}}